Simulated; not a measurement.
{"series": "Al(N(CH3)2)(dmap)* → Al(N(CH3)2)* + dmap* (dmap is 1-dimethylamino-2-propoxide, C5H12NO), on the clean faces of conductors", "what_changes": "the face", "about": "These values are gathered from the members' own records, and the series may have further members that aren't given here. A pair of members is compared in the methods that have both. The methods disagree on it if two put it in opposite orders, each by more than any stated margin, and it's otherwise too close to tell if one is within that margin. Signs are counted likewise. A percentage is null where the mean size is within the margin. Agreement between methods doesn't show that they're right.", "quantities": [{"quantity": "the reaction's energy, in eV", "methods_and_checks": ["Plane-wave PAW DFT. rev-vdW-DF2 made the structures and vibrations, from starts that learned potentials proposed, and r²SCAN+rVV10, optB88-vdW and RPBE are single points on those structures. optB88-vdW is close kin to rev-vdW-DF2, so their agreement shows little, and RPBE has no dispersion, so it binds large fragments too weakly. A star marks what is adsorbed. Each fragment is alone in its cell on a clean face, where a film that grows is crowded and rough. Energies are electronic, with no zero-point energy unless they say so. Against 9 binding energies of H, O and small molecules on Ru, Rh and Ir, derived from measurements, the mean absolute error was 0.33 eV (29% of the mean size) in rev-vdW-DF2, 0.49 (43%) in r²SCAN+rVV10, 0.33 (29%) in optB88-vdW and 0.29 (25%) in RPBE. In rev-vdW-DF2, all of them were too strong. RPBE's error is mostly that of NH₃ and two alkanes, which it binds too weakly or not at all. In rev-vdW-DF2, 7 differences between them of over 0.2 eV (0.61 on average) were 25% off, and 100% had the right sign. So rev-vdW-DF2 missed our pass mark (0.2 eV and 25%, with differences under 50% off and 85% right in sign). Trends between faces are barely tested. No measured case had a halogen, a precursor or a large ligand, or was on Mo or a compound. In all 26 whole reactions that were checked against tabulated enthalpies (of metal halides, carbonyls and RuO₄), all four methods put the way from the gaseous precursor to the film too far uphill, by a mean 1.6 to 1.9 eV a molecule (47% to 57% of the mean size). Their spread doesn't show this error, and how it's shared among the steps is unknown."], "members": [{"member": "NiAl(100)", "rev-vdW-DF2": 0.01, "r²SCAN+rVV10": 0.03, "optB88-vdW": 0.03, "RPBE": 0.01}, {"member": "NiAl(110)", "rev-vdW-DF2": 1.14, "r²SCAN+rVV10": 1.16, "optB88-vdW": 1.17, "RPBE": 0.95}, {"member": "Ni₂Al₃(10-11)", "rev-vdW-DF2": 0.19, "r²SCAN+rVV10": 0.2, "optB88-vdW": 0.23, "RPBE": 0.2}, {"member": "η₂-CuAl(001)", "rev-vdW-DF2": 0.39, "r²SCAN+rVV10": 0.54, "optB88-vdW": 0.39, "RPBE": 0.41}, {"member": "θ-CuAl₂(001)", "rev-vdW-DF2": 0.08, "r²SCAN+rVV10": -0.02, "optB88-vdW": 0.11, "RPBE": 0.07}, {"member": "θ-CuAl₂(101)", "rev-vdW-DF2": 0.41, "r²SCAN+rVV10": 0.45, "optB88-vdW": 0.46, "RPBE": 0.48}], "agreement": {"margin": 0.05, "all methods but RPBE": {"on_each_member's_sign": {"agree": 4, "disagree": 0, "too_close_to_tell": 2}, "on_each_pair's_order": {"agree": 13, "disagree": 1, "too_close_to_tell": 1}}, "all methods": {"on_each_member's_sign": {"agree": 4, "disagree": 0, "too_close_to_tell": 2}, "on_each_pair's_order": {"agree": 13, "disagree": 1, "too_close_to_tell": 1}}, "r²SCAN+rVV10 against rev-vdW-DF2": {"on_each_member's_sign": {"agree": 4, "disagree": 0, "too_close_to_tell": 2}, "on_each_pair's_order": {"agree": 13, "disagree": 0, "too_close_to_tell": 2}, "mean_difference": 0.0233, "mean_absolute_difference_as_percent_of_the_mean_size": 15.3, "mean_absolute_difference_in_changes_between_members_as_percent_of_their_mean_size": 19.6}, "optB88-vdW against rev-vdW-DF2": {"on_each_member's_sign": {"agree": 5, "disagree": 0, "too_close_to_tell": 1}, "on_each_pair's_order": {"agree": 14, "disagree": 0, "too_close_to_tell": 1}, "mean_difference": 0.0283, "mean_absolute_difference_as_percent_of_the_mean_size": 7.7, "mean_absolute_difference_in_changes_between_members_as_percent_of_their_mean_size": 4.5}, "RPBE against rev-vdW-DF2": {"on_each_member's_sign": {"agree": 5, "disagree": 0, "too_close_to_tell": 1}, "on_each_pair's_order": {"agree": 14, "disagree": 0, "too_close_to_tell": 1}, "mean_difference": -0.0167, "mean_absolute_difference_as_percent_of_the_mean_size": 13.5, "mean_absolute_difference_in_changes_between_members_as_percent_of_their_mean_size": 20.5}}}, {"quantity": "the barrier, as the rise from the reactants to the highest of them, the top and the products, in eV", "methods_and_checks": ["Plane-wave PAW DFT. rev-vdW-DF2 made the structures and vibrations, from starts that learned potentials proposed, and r²SCAN+rVV10, optB88-vdW and RPBE are single points on those structures. optB88-vdW is close kin to rev-vdW-DF2, so their agreement shows little, and RPBE has no dispersion, so it binds large fragments too weakly. A star marks what is adsorbed. Each fragment is alone in its cell on a clean face, where a film that grows is crowded and rough. Energies are electronic, with no zero-point energy unless they say so. Against 15 barriers of small molecules on Ru, Rh, Ir and NiAl, derived from measurements (three are those of functionals that match molecular beams, one of them RPBE), the mean absolute error was 0.41 eV (46% of the mean size) in rev-vdW-DF2, 0.50 (55%) in r²SCAN+rVV10, 0.35 (39%) in optB88-vdW and 0.16 (18%) in RPBE. On average rev-vdW-DF2 put the 7 from the gas 0.56 eV (77%) too low, the 5 splittings on the surface 0.29 eV (31%) too low and the 3 recombinations 0.28 eV (22%) too high. In rev-vdW-DF2, 29 differences between them of over 0.2 eV (0.87 on average) were 58% off, and 86% had the right sign. So rev-vdW-DF2 missed our pass mark (0.2 eV and 25%, with differences under 50% off and 85% right in sign). RPBE met it. Trends between faces are barely tested. No measured case had a halogen, a precursor or a large ligand, or was on Mo or a silicide. In all 26 whole reactions that were checked against tabulated enthalpies (of metal halides, carbonyls and RuO₄), all four methods put the way from the gaseous precursor to the film too far uphill, by a mean 1.6 to 1.9 eV a molecule (47% to 57% of the mean size). Their spread doesn't show this error, and how it's shared among the steps is unknown."], "members": [{"member": "NiAl(100)", "note": "On the lowest proposed path DFT couldn't converge this step's saddle, so the barrier is only an estimate, which may be too high or too low.", "rev-vdW-DF2": 1.03, "r²SCAN+rVV10": 1.16, "optB88-vdW": 1.01, "RPBE": 0.84}, {"member": "NiAl(110)", "rev-vdW-DF2": 1.77, "r²SCAN+rVV10": 1.84, "optB88-vdW": 1.78, "RPBE": 1.66}, {"member": "Ni₂Al₃(10-11)", "rev-vdW-DF2": 1.79, "r²SCAN+rVV10": 1.99, "optB88-vdW": 1.92, "RPBE": 1.93}, {"member": "η₂-CuAl(001)", "rev-vdW-DF2": 1.88, "r²SCAN+rVV10": 2.19, "optB88-vdW": 1.85, "RPBE": 1.56}, {"member": "θ-CuAl₂(001)", "rev-vdW-DF2": 1.46, "r²SCAN+rVV10": 1.72, "optB88-vdW": 1.44, "RPBE": 1.48}, {"member": "θ-CuAl₂(101)", "rev-vdW-DF2": 1.48, "r²SCAN+rVV10": 1.66, "optB88-vdW": 1.46, "RPBE": 1.11}], "agreement": {"margin": 0.05, "all methods but RPBE": {"on_each_member's_sign": {"agree": 6, "disagree": 0}, "on_each_pair's_order": {"agree": 12, "disagree": 1, "too_close_to_tell": 2}}, "all methods": {"on_each_member's_sign": {"agree": 6, "disagree": 0}, "on_each_pair's_order": {"agree": 11, "disagree": 2, "too_close_to_tell": 2}}, "r²SCAN+rVV10 against rev-vdW-DF2": {"on_each_member's_sign": {"agree": 6, "disagree": 0}, "on_each_pair's_order": {"agree": 13, "disagree": 0, "too_close_to_tell": 2}, "mean_difference": 0.192, "mean_absolute_difference_as_percent_of_the_mean_size": 12.2, "mean_absolute_difference_in_changes_between_members_as_percent_of_their_mean_size": 29.1}, "optB88-vdW against rev-vdW-DF2": {"on_each_member's_sign": {"agree": 6, "disagree": 0}, "on_each_pair's_order": {"agree": 12, "disagree": 1, "too_close_to_tell": 2}, "mean_difference": 0.00833, "mean_absolute_difference_as_percent_of_the_mean_size": 2.4, "mean_absolute_difference_in_changes_between_members_as_percent_of_their_mean_size": 16.1}, "RPBE against rev-vdW-DF2": {"on_each_member's_sign": {"agree": 6, "disagree": 0}, "on_each_pair's_order": {"agree": 11, "disagree": 2, "too_close_to_tell": 2}, "mean_difference": -0.138, "mean_absolute_difference_as_percent_of_the_mean_size": 12.2, "mean_absolute_difference_in_changes_between_members_as_percent_of_their_mean_size": 66.0}}}]}